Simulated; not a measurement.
{"formula": "Ca3FeCl8", "space_group": "C222", "property": "magnetic ordering temperature, exchange couplings and magnons", "method": {"name": "r²SCAN+U+rVV10 (U = 2.5 eV on Fe) fit to collinear orders' energies, with a classical Monte Carlo", "program": "The DFT code and UppASD 6.0.2", "known_error": "On oxides and fluorides with a U it was mostly too low, and came within a quarter of the measured ordering temperature for 7 of 9 in our first test but only 1 of 11 in a second, where it gave 0.1 to 2 times the measured one, and it was far too high for a ferromagnetic iodide."}, "notes": ["These values belong to the calculated collinear order, which may well not be the real one, and another order would have others.", "The couplings are from the energies of collinear orders, with the relaxed crystal held. 10 runs were made, in cells of up to 24 atoms. The k-meshes have 18 to 27 points.", "The model leaves out anisotropy, which can hold a collinear order against a small gain.", "The Curie–Weiss temperature is much rougher than an ordering temperature, and can have the wrong sign where couplings compete.", "A coupling's neighbours are the number of such pairs that an atom of its first site has, on average.", "With the same couplings, quantum spins S would have mean-field and Curie–Weiss temperatures (S + 1)/S times as large as these classical ones.", "With a U the couplings and magnons may still be too strong. Classical spins order too low, which can hide that in the temperature.", "The remaining notes are on the crystal's structure and ground state.", "In our tests on five chlorides and bromides, the gap in r²SCAN with a U was up to 1.5 eV too narrow.", "r²SCAN+U+rVV10 can choose the wrong magnetic order, or give one to a crystal that really has none."], "caution": "Some of these results are doubtful; see the notes after them.", "structure": {"cell": {"a": 7.595, "b": 11.363, "c": 7.688}, "sites": [["Ca", "2a", 0, 0, 0], ["Ca", "4k", 0.25, 0.25, 0.7468], ["Fe", "2d", 0, 0, 0.5], ["Cl", "4g", 0, 0.2391, 0], ["Cl", "4h", 0, 0.2164, 0.5], ["Cl", "8l", 0.2367, 0.0106, 0.7339]], "relaxed_in": "r²SCAN+U+rVV10 (U = 2.5 eV on Fe)", "starting_structure": "a calculated one from the Alexandria database"}, "values": {"curie_temperature_K": null, "mean_field_temperature_K": null, "curie_weiss_temperature_K": -0.64, "model_keeps_the_order": false, "magnon_bandwidth_meV": null, "mean_spins_with_what_they_induce_μB": {"Fe": 4.0}, "chief_couplings": [{"pair": "Fe–Fe", "distance_Å": 6.83, "neighbours": 4, "J_meV": 0.01}, {"pair": "Fe–Fe", "distance_Å": 7.6, "neighbours": 2, "J_meV": -0.04}, {"pair": "Fe–Fe", "distance_Å": 7.69, "neighbours": 2, "J_meV": -0.06}]}, "ground_state": {"method": "r²SCAN+U+rVV10", "program": "dft", "energy_above_hull_meV_per_atom": 46, "magnetic_order": "ferromagnetic", "kind_of_order_is_decided_in_this_method": false}, "notes_on_the_results": {"notes": ["They are fitted to E = −Σ J e·e over pairs of unit vectors, so a positive J favours parallel spins. There are 3 couplings, out to 7.7 Å, which take in those of longer bonds. The fit misses the energies by 0.00 meV per spin, where those energies span 0.21 meV per spin. One of the orders lies 0.18 meV per spin below the calculated order.", "All of one atom's couplings add up to: Fe −0.17 meV.", "Cooled in UppASD, the model ends in a spiral or canted state, 0.18 meV per spin below this order. In that state the Fe–Fe pairs at 7.60 Å that are parallel in this order have a mean cosine of −0.97, and the Fe–Fe pairs at 7.69 Å that are parallel in this order have a mean cosine of −1.00.", "In a classical Monte Carlo (UppASD) the cooled state orders at 0.30 K, against 0.75 K in mean field. Since that state isn't the collinear order that was calculated, neither of its temperatures is given as a value. In one direction the order has next to no stiffness, so the Monte Carlo's figure depends much on the shape of the sample that was simulated, and isn't given as a value.", "The remaining notes are on the crystal's structure and ground state.", "The magnetic order is undecided, since the lowest states are too close to rank with confidence.", "The gap depends on the order: in r²SCAN+U+rVV10 and on the same k-points, another state, with opposed spins and no net moment, has a gap that is 0.08 eV wider."]}, "run_times": {"this_property": ["r²SCAN+U+rVV10 single point, 10 runs (24 atoms, spin-polarised): from 18 s to 23 s (both of those: 18 k-points) on 16 vCPUs (Intel Xeon), summing to 3.4 min.", "UppASD, classical Heisenberg Monte Carlo temperature scan with the model's ground state (1 spin and 4 couplings per cell, supercells of some thousands of spins): 44 s on 16 vCPUs (AMD EPYC).", "Together these used 66 vCPU-minutes."]}}